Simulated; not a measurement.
{"formula": "SrGaTaO5", "space_group": "C2/c", "property": "point defect", "of": {"defect": "W on Ta's site"}, "method": {"name": "r²SCAN supercell at one k-point, searched from several starting structures in PBEsol, relaxed in VASP, given its energies by single points in our DFT code, corrected for its size, and set against HSE06's band edges", "program": "VASP 6.6.1 for the supercells' structures, with our DFT code for their energies, our DFT code for the band edges and the permittivity, and pydefect 0.10.1 for the correction", "known_error": "Twenty donors' levels were 0.15 eV from measured ones on average, but the seven deeper than 0.1 eV were 0.4 off and the worst 1.4; formation energies were 0.5 eV off for Schottky and Frenkel pairs, nearly all in halides, and a like calculation of neutral oxygen vacancies was 0.8 eV off. All those tests but the oxygen vacancies' had VASP's energies for the supercells, and not our DFT code's. The cells weren't relaxed again in our DFT code, which would usually change the energies only slightly. A capture's relaxation and emission peak are more sensitive to that."}, "notes": ["Charges from +1 to −3 were calculated, in a supercell of 80 atoms whose images lie 10.5 Å apart. There, at one mean-value k-point, away from Γ, VASP relaxed 21 defect structures with PBEsol, and then, with r²SCAN, the best at each charge that the defect held. A relaxation stops, often at its first step in the second functional, once it is predicted to gain under 4 meV more in the first or 8 meV in the second, and that gain is counted. One that runs out of steps may have up to 50 meV left. The size correction (after Kumagai and Oba) uses a static permittivity of 13 to 38 by axis.", "Spin–orbit coupling is left out, though it is strong in the 5d shell of W, so any level or spin that involves that shell is less sure.", "The remaining notes are on the crystal's structure and ground state.", "In a wide-gap oxide of Ti, V, Nb, Ta, Mo or W, the gap in r²SCAN is typically 0 to 15% below the measured edge of absorption, by our tests."], "caution": "Some of these results are doubtful; see the notes after them.", "structure": {"cell": {"a": 6.912, "b": 9.239, "c": 7.482, "beta": 113.98}, "sites": [["Sr", "4e", 0, 0.3301, 0.25], ["Ga", "4e", 0, 0.6864, 0.25], ["Ta", "4a", 0, 0, 0], ["O", "4e", 0, 0.062, 0.25], ["O", "8f", 0.0961, 0.2008, 0.5999], ["O", "8f", 0.2003, 0.4402, 0.9129]], "relaxed_in": "r²SCAN", "starting_structure": "a calculated one from the Alexandria database"}, "values": {"host_band_gap_eV": 5.22, "stable_charges": [1, 0, -1, -2], "transition_levels": [{"charges": "+1/0", "above_valence_band_eV": 3.97, "below_conduction_band_eV": 1.25}, {"charges": "0/-1", "above_valence_band_eV": 4.51, "below_conduction_band_eV": 0.71}, {"charges": "-1/-2", "above_valence_band_eV": 5.14, "below_conduction_band_eV": 0.08}], "formation_energy_with_fermi_level_at_valence_band_top_eV": {"+1": -2.93, "0": 1.04, "-1": 5.55, "-2": 10.7}, "formation_energy_with_fermi_level_in_mid_gap_eV": -0.32, "growth_for_these_energies": {"favours_the_defect": "most", "chemical_potentials_from_elements_at_0_K_eV": {"W": -0.05, "Ta": -2.75}, "in_equilibrium_with": ["solid GaO from our own calculations", "solid SrWO₄ from the Materials Project"]}, "unpaired_electrons": {"+1": 0, "0": 1, "-1": 2, "-2": 3}, "capture_of_a_carrier": {"charge_before": 0, "captures": "hole", "zero_phonon_line_eV": 3.97, "relaxation_energy_eV": 1.01, "mean_phonon_energy_meV": 90, "huang_rhys_factor": 11.2, "classical_barrier_to_nonradiative_capture_eV": 2.18, "emission_peak_if_radiative_eV": 2.96, "emission_width_at_300_K_eV": 0.73}}, "ground_state": {"method": "r²SCAN", "program": "our DFT code", "energy_above_hull_meV_per_atom": 0, "magnetic_order": "none"}, "notes_on_the_results": {"notes": ["Aligned by the mean electrostatic potential, HSE06's valence-band top lies 0.74 eV below r²SCAN's, and its conduction-band bottom 0.34 eV above r²SCAN's, whose gap is 4.14 eV with the supercell's settings. These values leave out spin–orbit coupling, which narrows the ground state's gap by 0.05 eV. Unless it is said below, a deep level stays put while those edges move, so its depth changes by that edge's shift.", "The formation energies and levels are from single points in our DFT code with r²SCAN, at the same k-point, on the structures that VASP relaxed: the perfect cell's and the defect's at charges of +1, 0, −1, −2 and −3. The elements' energies are our DFT code's too, as the chemical potentials are. The structures, the spins, the orbitals that decide which states count and the relaxation that follows a capture are VASP's. So are r²SCAN's own gap and band edges above, and the energy by which the perfect crystal traps a carrier, which therefore compares only roughly with the energies here.", "At a charge of +1, it has 6 O at 1.89 to 1.96 Å, where Ta had 6 O at 1.96 to 2.01 Å. At a charge of 0, with one unpaired electron and 79% of the atoms' spin on one W, it has 6 O at 1.92 to 2.02 Å, where Ta had 6 O at 1.96 to 2.01 Å. At a charge of −1, with two unpaired electrons and 81% of the atoms' spin on one W, it has 6 O at 1.99 to 2.06 Å, where Ta had 6 O at 1.96 to 2.01 Å. At a charge of −2, with three unpaired electrons and 75% of the atoms' spin on one W, it has 6 O at 1.99 to 2.10 Å, where Ta had 6 O at 1.96 to 2.01 Å.", "At a charge of 0 the defect can capture a hole from the valence-band top, which frees 3.97 eV. The atoms then move, by 1.7 amu^½ Å in mass-weighted distance, and give 1.01 eV to phonons, so the emission peaks at 2.96 eV. Of that relaxation, 0.40 eV is the correction for the cell's size, mostly for the ions' polarisation beyond it. The motion and its forces are only those within the cell. By the forces that set off that motion, the phonons' mean energy is 90 meV, and so the Huang–Rhys factor is 11. That makes the band 0.71 eV wide at half its height in the cold, and 0.73 eV at 300 K. The two states' parabolas cross 2.2 eV up, which is the classical barrier to capture without light. Any error in HSE06's gap passes into these energies. Stiff modes rule the phonons' mean energy, so the Huang–Rhys factor is a lower bound. This isn't the light of a transition within W's own d or f shells, which wasn't calculated. The hole is taken from its band's edge, though by this method it first traps itself in this crystal, by 0.84 eV, which would lower the zero-phonon line by as much. In our tests in GaN, this method's emission peaks were 0.15 to 0.9 eV too low.", "Where W has a partly filled d or f shell, its levels are less sure, since r²SCAN misplaces such a shell. That near the conduction-band bottom, and at so high a charge, (−1/−2) may not lie in the gap at all, given the error of the correction for the cell's size.", "With the Fermi level at the valence-band top, the formation energy is 17.47 eV at a charge of −3. By these runs that charge is never stable, and in a larger cell the defect may not keep it.", "O₂ is taken as no richer than at 1000 K and 1 bar, and all else is at 0 K. With the Fermi level less than 2.93 eV above the valence-band top its energy is below zero, so it would form until it had pushed the Fermi level back.", "The level (−1/−2) lies inside r²SCAN's own conduction band, and would leave the gap if it moved with that edge to HSE06's. Each charge's spin was chosen at a k-point that splits degenerate levels, and in PBEsol unless another came close there, so a higher one may be the true one. Only the nearest neighbours are listed, so longer bonds may be left out. In such a compound of Ta, HSE06's gap may be too wide as well as too narrow, and the levels' depths err with it. The edges' error also passes into the formation energies of charged states, and of those with a shallow or localised carrier."]}, "run_times": {"this_property": ["Our DFT code, r²SCAN single point (16 atoms, 45 k-points): 3 s on 4 vCPUs (AMD EPYC 9R05).", "Our DFT code, HSE06 single point with band energies (16 atoms, 24 k-points, bands at 1 k-point): 41 s on 16 vCPUs (AMD EPYC).", "Our DFT code, r²SCAN single point with band energies (16 atoms, 100 k-points, bands at 4 k-points): 12 s on 4 vCPUs (Intel Xeon 6975P-C).", "Our DFT code, r²SCAN DFPT Γ-point phonons, permittivity and Born charges with their ground state (16 atoms, 45 k-points, further k-points of its own for the field's response): 27 s on 16 vCPUs (AMD EPYC).", "pydefect, finite-size charge corrections, 26 runs: 2 to 4 s each on 4 vCPUs, summing to 64 s.", "Our DFT code, r²SCAN single point, 6 runs (80 atoms, 1 k-point): from 31 s to 3.1 min (spin-polarised, charged cell) on 4 vCPUs (Intel Xeon), summing to 11 min.", "Its runs, timed or not, include those on the perfect crystal, and any on an element, but not those behind its hull of competing phases."]}}